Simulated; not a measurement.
{"formula": "Na3Th(PO4)(P2O7)", "space_group": "P-1", "property": "effective masses", "method": {"name": "r²SCAN without spin–orbit coupling or phonons, as the bare bands' conductivity masses, averaged over each edge's carriers at 300 K", "program": "The DFT code and BoltzTraP2 26.3.1"}, "notes": ["A carrier's mass is the harmonic mean over directions.", "The distance to the next band is the least at one k-point, among the states within 0.1 eV of the edge.", "A density-of-states mass gives the effective density of states at 300 K, and can lie under the conductivity mass where a band isn't parabolic.", "Values are capped at 50 mₑ. A heavier mass is only rough, and the interpolation's noise can make it far too light.", "In reality an actinide's 5f bands are much changed by spin–orbit coupling and by correlation, which are left out, so the figures for any edge that is made of them are only a rough guide.", "Coordinates of k are in the reciprocal axes of the conventional cell.", "The remaining notes are on the crystal's structure and ground state.", "The gap in r²SCAN is typically 20 to 30% too narrow, by our tests."], "caution": "Some of these results are doubtful; see the notes after them.", "structure": {"cell": {"a": 6.491, "b": 8.691, "c": 8.882, "alpha": 109.42, "beta": 93.3, "gamma": 103.71}, "sites": [["Na", "2i", 0.0972, 0.3209, 0.4363], ["Na", "2i", 0.1346, 0.5041, 0.8645], ["Na", "2i", 0.1931, 0.9085, 0.957], ["Th", "2i", 0.4255, 0.1655, 0.7114], ["P", "2i", 0.0943, 0.8837, 0.2953], ["P", "2i", 0.3546, 0.3623, 0.1294], ["P", "2i", 0.4022, 0.7213, 0.638], ["O", "2i", 0.0029, -0.0039, 0.7587], ["O", "2i", 0.093, 0.2382, 0.6659], ["O", "2i", 0.1228, 0.3583, 0.1066], ["O", "2i", 0.2008, 0.5986, 0.6473], ["O", "2i", 0.2081, 0.7801, 0.1656], ["O", "2i", 0.2723, 0.973, 0.4442], ["O", "2i", 0.3895, 0.3196, 0.2922], ["O", "2i", 0.4133, 0.2207, 0.9968], ["O", "2i", 0.413, 0.903, 0.7455], ["O", "2i", 0.4403, 0.7022, 0.4669], ["O", "2i", 0.4873, 0.4662, 0.8386]], "relaxed_in": "r²SCAN", "starting_structure": "a calculated one from the Materials Project"}, "values": {"electron_mass_mₑ": "over 50", "electron_masses_by_direction_mₑ": {"at 6° from [1−1−1]": "over 50", "at 22° from [111]": "over 50", "at 9° from [01−1]": "over 50"}, "electron_density_of_states_mass_mₑ": 29, "effective_density_of_conduction_states_at_300_K_per_cm3": 3.9e+21, "conduction_bottom_at": "Γ", "distance_to_the_next_conduction_band_eV": 0.01, "hole_mass_mₑ": 8.3, "hole_masses_by_direction_mₑ": {"at 15° from [110]": 4.9, "at 21° from [10−1]": 8.9, "at 19° from [1−11]": 22}, "hole_density_of_states_mass_mₑ": 9.6, "effective_density_of_valence_states_at_300_K_per_cm3": 7.4e+20, "valence_top_at": "near k = (0.41, 0.01, 0.33)", "distance_to_the_next_valence_band_eV": 0.0}, "ground_state": {"method": "r²SCAN", "program": "dft", "energy_above_hull_meV_per_atom": 0, "magnetic_order": "none"}, "notes_on_the_results": {"notes": ["Electrons, whose edge lies at Γ: 140 mₑ at 6° from [1−1−1], 220 at 22° from [111] and 990 at 9° from [01−1], with a harmonic mean of 240. Their density-of-states mass, with all bands and valleys, is 28.9 mₑ. At the edge's own wavevector, the next band lies 0.06 eV higher. Among the states within 0.1 eV of the edge, that vertical distance falls to about 0.01 eV."], "on_the_method": {"known_error": "We have no test on bands as narrow as its electrons' and holes', whose masses depend strongly on the functional, and whose real carriers often hop as small polarons."}}, "run_times": {"this_property": ["r²SCAN single point with band energies, 6 runs (36 atoms, 36 k-points): from 11 s (bands at 2 k-points) to 54 s (bands at 305 k-points) on 16 vCPUs (AMD EPYC), summing to 3.5 min.", "BoltzTraP2, band interpolation and Boltzmann transport (36 atoms, 23 bands, 343 irreducible k-points): 13 s on 4 vCPUs (AMD EPYC).", "Together these used 56 vCPU-minutes."]}}